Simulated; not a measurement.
{"formula": "KBr·H2O", "space_group": "Pmma", "property": "band gap", "method": {"name": "HSE06, without phonons or spin–orbit coupling, but for the values that name the coupling", "program": "dft", "known_error": "In our tests on crystals other than halides to which it gave 4 to 6 eV, HSE06 missed 14 measured band gaps by 0.4 eV on average, nearly always too narrow, and 28 edges of absorption by as much, either way."}, "notes": ["The change that spin–orbit coupling makes to the gap is from HSE06 made self-consistent with it."], "values": {"band_gap_eV": 5.71, "gap_type": "direct", "valence_top_at": "Γ", "conduction_bottom_at": "Γ", "least_direct_gap_eV": 5.71, "band_gap_with_spin_orbit_eV": 5.58, "least_direct_gap_with_spin_orbit_eV": 5.58}, "structure": {"cell": {"a": 8.012, "b": 4.582, "c": 5.496}, "sites": [["K", "2a", 0, 0, 0], ["O", "2e", 0.25, 0, 0.3363], ["H", "4k", 0.25, 0.1668, 0.4465], ["Br", "2f", 0.25, 0.5, 0.7737]], "relaxed_in": "r²SCAN+rVV10", "starting_structure": "a calculated one, made by putting other elements into a structure from the Materials Project or the Crystallography Open Database and relaxing it with the learned potential PET-OMat"}, "ground_state": {"method": "r²SCAN+rVV10", "program": "dft", "energy_above_hull_meV_per_atom": 30, "band_gap_eV": 4.95, "magnetic_order": "none"}, "run_times": {"this_property": ["HSE06 single point with band energies (10 atoms, 24 k-points, bands at 4 k-points): 10 s on 16 vCPUs (Intel Xeon).", "r²SCAN+SOC single point with band energies (10 atoms, 36 k-points, with a search for the band edges over many further k-points): 9 s on 16 vCPUs (Intel Xeon).", "HSE06+SOC single point (10 atoms, 24 k-points): 17 s on 16 vCPUs (Intel Xeon).", "r²SCAN single point, 2 runs (10 atoms): 11 s (48 k-points) and 15 s (180 k-points) on 4 vCPUs (Intel Xeon).", "r²SCAN single point with band energies, 2 runs (10 atoms, 48 k-points): 9 s (bands at 4 k-points) and 15 s (bands at 86 k-points) on 4 vCPUs (Intel Xeon).", "Together these used 13 vCPU-minutes."]}}